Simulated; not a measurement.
{"step": "CH3C* → CH3* + C*", "face": "Rh(100)", "about": "Part of a network of reactions for the thermal atomic layer deposition of Rh on itself. The slab was cut from the crystal at rev-vdW-DF2's lattice (a = 3.811 Å), and is 7.6 Å thick, with its lowest 60% of atoms held. In rev-vdW-DF2 its surface energy is 14% above that of the lowest face that was tried, (111). In rev-vdW-DF2's tests of this slab with Cl, CO and an adatom, a finer k-mesh than the energies' moved an energy of adsorption by up to 0.01 eV (0.6%), a wider cell (where the site was the same) by 0.007 eV (0.4%), and more held layers by 0.02 eV (1.1%), where the percentages are of those energies' mean size.", "method": "Plane-wave PAW DFT in our DFT code. rev-vdW-DF2 made the structures and vibrations, from starts that learned potentials proposed, and r²SCAN+rVV10, optB88-vdW and RPBE are single points on those structures. optB88-vdW is close kin to rev-vdW-DF2, so their agreement shows little, and RPBE has no dispersion, so it binds large fragments too weakly. A star marks what is adsorbed. Each fragment is alone in its cell on a clean face, where a film that grows is crowded and rough. Energies are electronic, with no zero-point energy unless they say so. The slab is Rh80, with its lowest 48 atoms held, in a cell of 1.16 nm² by 22.5 Å, with a dipole correction. Its k-mesh is 2×2 shifted for structures and 3×3 for energies, which are extrapolated from a Gaussian smearing of 0.2 eV. Each energy had a search for lower electronic states. rev-vdW-DF2's also tested for a magnet, and the other methods have spin only where it found one. Wavenumbers are with the slab held still, so by the reduced mass the stretch of a bond to one of its atoms is too low, by up to about half where that atom is much the lighter. Reactants and products are each at their lowest found, and apart, from runs that aren't among those timed here. Atoms count as bonded within 1.22 times the sum of their covalent radii plus 0.1 Å, and hollows of different stacking aren't told apart.", "search": "The learned potential PET-MAD began 18 scans and 40 guesses with the bonds half made, and refined the lowest, which it also tried at 24 other places. Another learned potential climbed from 32 copies of the lowest tops. DFT tried 2 of the lowest paths, and a lower one may exist. Moves between sites and conformers are taken to be faster than the step. One calculator jumped between all these structures, which is the likely cause of any warning on its trajectory's energy.", "known_errors": ["Against 15 barriers of small molecules on Ru, Rh, Ir and NiAl, derived from measurements (three are those of functionals that match molecular beams, one of them RPBE), the mean absolute error was 0.41 eV (46% of the mean size) in rev-vdW-DF2, 0.50 (55%) in r²SCAN+rVV10, 0.35 (39%) in optB88-vdW and 0.16 (18%) in RPBE. On average rev-vdW-DF2 put the 7 from the gas 0.56 eV (77%) too low, the 5 splittings on the surface 0.29 eV (31%) too low and the 3 recombinations 0.28 eV (22%) too high. In rev-vdW-DF2, 29 differences between them of over 0.2 eV (0.87 on average) were 58% off, and 86% had the right sign. So rev-vdW-DF2 missed our pass mark (0.2 eV and 25%, with differences under 50% off and 85% right in sign). RPBE met it. Trends between faces are barely tested. No measured case had a halogen, a precursor or a large ligand, or was on Mo or a silicide.", "A random 162 steps were searched again on PET-MAD alone, about three times as hard and from another seed. In rev-vdW-DF2 its top was over 0.1 eV lower (about 14% of a typical barrier) in 24, and that much higher in 11. Only 10 of the lower ones were converged saddles that lead to the products, and those were at most 0.5 eV lower.", "As a test of the program alone, VASP made r²SCAN+rVV10 single points on the same structures for 1099 steps of smaller fragments without spin. Its barriers differed from our DFT code's by a mean 0.004 eV (0.6% of their mean size), and by at most 0.03."], "outcome": "The top is a saddle that was converged on DFT's forces, with a negative curvature along its mode. DFT relaxations from its two sides gave the structures before and after it. Those could stop at 0.05 eV/Å, so either may be a shelf and no true minimum.", "top_above_the_reactants_eV": {"rev-vdW-DF2": 1.16, "r²SCAN+rVV10": 1.15, "optB88-vdW": 1.19, "RPBE": 1.23, "range": "0.08 eV, 7% of their mean size (0.04 eV without RPBE)"}, "reaction_energy_eV": {"rev-vdW-DF2": 0.13, "r²SCAN+rVV10": -0.01, "optB88-vdW": 0.21, "RPBE": 0.3, "range": "0.31 eV, 191% of their mean size (0.22 eV without RPBE)", "signs": "too near zero to tell"}, "rates": {"about": "By transition-state theory, at kT/h over the highest in free energy of the top and the two sides, with no tunnelling, diffusion or count of equivalent paths. Where two fragments meet, a constant is per site, and is to be multiplied by both coverages. The adsorbate's atoms vibrate harmonically on a rigid slab, with imaginary modes and those under 50 cm⁻¹ raised to that, which understates the entropy of what is loosely bound.", "°C": [200, 300, 400], "forward": {"rev-vdW-DF2_zero_point_change_to_the_top_eV": -0.07, "rev-vdW-DF2_prefactor_over_the_top_at_300_°C_per_s": "6.9e+12", "log10_rate_constant_per_s": {"rev-vdW-DF2": [1.2, 3.3, 4.7], "r²SCAN+rVV10": [1.2, 3.3, 4.8], "optB88-vdW": [0.8, 3.0, 4.5], "RPBE": [0.5, 2.7, 4.2], "range": [0.7, 0.6, 0.6], "range_without_RPBE": [0.4, 0.3, 0.3]}}, "backward": {"rev-vdW-DF2_zero_point_change_to_the_top_eV": 0.02, "rev-vdW-DF2_prefactor_over_the_top_at_300_°C_per_s": "1.8e+13", "log10_rate_constant_per_s": {"rev-vdW-DF2": [2.0, 4.0, 5.4], "r²SCAN+rVV10": [0.6, 2.8, 4.4], "optB88-vdW": [2.5, 4.4, 5.7], "RPBE": [3.1, 4.9, 6.2], "range": [2.5, 2.1, 1.8], "range_without_RPBE": [1.9, 1.6, 1.3]}}}, "in_rev-vdW-DF2": {"apart": {"CH3C*": "C to 4 Rh", "CH3*": "C to 2 Rh; H to 1 Rh", "C*": "C to 5 Rh"}, "along_the_path": {"before": {"eV_against_the_top_on_the_structures_mesh": -1.14, "parting_C1–C2_Å": 1.51, "bonded": "C to 4 Rh"}, "top": {"eV_against_the_top_on_the_structures_mesh": 0.0, "parting_C1–C2_Å": 2.0, "bonded": "C to 5 Rh; C to 1 Rh"}, "after": {"eV_against_the_top_on_the_structures_mesh": -1.0, "parting_C1–C2_Å": 3.46, "bonded": "C to 5 Rh; C to 2 Rh; H to 1 Rh"}}, "at_the_top": {"bonds_to_the_slab_Å": {"C1–Rh(s)": [1.96, 2.02, 2.03, 2.05, 2.5], "C2–Rh(s)": [2.26]}, "own_bonds_Å": {"C2–H3": 1.1, "C2–H4": 1.09, "C2–H5": 1.09}, "bader_charge_e": -0.42, "bader_charges_e": {"C1": -0.46, "C2": -0.14, "H3": 0.06, "H4": 0.05, "H5": 0.07}, "work_function_eV": {"clean": 5.37, "with_it": 5.04}, "d_band_centre_of_the_bonded_atoms_when_clean_eV": -1.81, "largest_move_of_a_slab_atom_Å": 0.19, "wavenumbers_cm-1": "401i 11i 137 218 344 443 540 693 724 1127 1362 1381 2948 3049 3074", "structure_Å": "C1 0.00 0.00 0.65; C2 -0.82 -0.78 2.30; H3 -0.68 -1.84 2.55; H4 -1.79 -0.36 2.58; H5 -0.01 -0.21 2.77; Rh(s) 0.04 0.04 -1.86; Rh(s) -1.32 1.42 0.06; Rh(s) -1.35 -1.35 0.18; Rh(s) 1.40 1.39 0.09; Rh(s) 1.42 -1.33 0.05"}}, "run_times": ["a search for a fragment's poses with the learned potential PET-MAD (85 atoms): 274 s on 16 vCPUs (Intel Xeon).", "a search for a step's saddles with the learned potential PET-MAD (85 atoms): 1,610 s on 16 vCPUs (AMD EPYC).", "rev-vdW-DF2 search for a saddle and its ends in our DFT code, with the learned potential PET-MAD choosing the steps, 2 runs (85 atoms): 674 to 827 s each on 16 vCPUs (AMD EPYC).", "rev-vdW-DF2 relaxation of a slab in our DFT code (80 atoms): 67 s on 16 vCPUs (Intel Xeon).", "rev-vdW-DF2 single point on a slab in our DFT code, with a search for lower electronic states, 3 runs (80 to 85 atoms): 26 to 531 s each on 16 vCPUs (AMD EPYC).", "r²SCAN+rVV10 single point on a slab in our DFT code, with a search for lower electronic states, 2 runs (80 to 85 atoms): 198 to 309 s each on 16 vCPUs (AMD EPYC, Intel Xeon).", "optB88-vdW single point on a slab in our DFT code, with a search for lower electronic states, 2 runs (80 to 85 atoms): 63 to 98 s each on 16 vCPUs (AMD EPYC, Intel Xeon).", "RPBE single point on a slab in our DFT code, with a search for lower electronic states, 2 runs (80 to 85 atoms): 41 to 49 s each on 16 vCPUs (AMD EPYC, Intel Xeon).", "searches for saddles and their ends with a learned potential, and not DFT (85 atoms): 28 s on one shared H100.", "rev-vdW-DF2 force constants of an adsorbate by finite differences in our DFT code (85 atoms): 1,218 s on 16 vCPUs (Intel Xeon)."]}